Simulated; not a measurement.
{"property": "core-level binding energies and their shifts (XPS)", "surface": "hydroxylated monoclinic HfO₂(-111), with 2.3 terminal OH and 2.3 bridging OH per nm²", "species": "What this step leaves on the surface.", "step": "Later ligand exchange, on hydroxylated monoclinic HfO₂(-111), with 2.3 terminal OH and 2.3 bridging OH per nm²: first Hf(OMe)₄ monomer binds at O–H and loses OMe as MeOH; and in this step the grafted group loses OMe as MeOH to another O–H", "equation": "O–H* + O–Hf(OMe)₃* → (O)₂Hf(OMe)₂* + MeOH", "notation": "A star marks what is bound to the surface. The atoms before a grafted atom count the surface's hydrogens that its ligands have taken, and it may be bonded to more. OMe is methoxo.", "molecules": ["Hf(OMe)₄, tetramethoxohafnium", "MeOH, methanol"], "structure_from": "r²SCAN+rVV10 in our DFT code relaxed it, after a search with a learned potential. In that functional the step's energy is +2.26 eV, where a negative one is downhill. That doesn't show that the step occurs, and the product may have lower forms.", "series": ["Core levels after a step on several surfaces: first Hf(OMe)₄ monomer binds at X–H and loses OMe as MeOH; and in this step the grafted group loses OMe as MeOH to another X–H, changing the surface", "Core levels after a step on hydroxylated monoclinic HfO₂(-111), with 2.3 terminal OH and 2.3 bridging OH per nm²: first HfL₄ binds at O–H and loses L as HL; and in this step the grafted group loses L as HL to another O–H, changing the ligand L", "Core levels after a step on hydroxylated monoclinic HfO₂(-111), with 2.3 terminal OH and 2.3 bridging OH per nm²: Hf(OMe)₄ monomer loses one OMe after another, the first as it arrives from the gas, changing the number of ligands already lost"], "slab": "The slab was cut from the bulk crystal, with 3 trilayers, of which the lowest is held. Water was split on it, at places that were sought with the learned potential PET-MAD and ranked in r²SCAN+rVV10. Its back has the same ending, which is held too. Here its cell has 80 O, 37 Hf, 16 H and 2 C in all, on 1.31 nm², which makes 0.76 of the added species per nm². A terminal OH can lean over to bridge two Hf at almost no change of energy, so an adsorbate can move it. On the like face of ZrO₂ every OH is bridging.", "definition": "A binding energy is the energy that takes one electron out of that atom's core shell, with the other electrons relaxed and the nuclei held, as in the main line of an X-ray photoelectron spectrum (XPS). It counts from the clean face's vacuum level, with the substrate's own lines held where they are on the clean face, as spectra are aligned in practice. A measured spectrum counts from the sample's Fermi level, and so lies several eV lower, so it's the distances between the lines here, the substrate's included, that compare with one. A shift is this line less the other, so that a positive one is a higher binding energy. Its initial-state part is the change in the depth of the shell's Kohn–Sham level without a hole, and its final-state part is the rest, which is negative where the hole is better screened. Satellites, multiplets and vibrations are left out.", "method": "Plane-wave PAW DFT in VASP 6.6.1, in r²SCAN, HSE06 and PBEsol, all on that one structure, with a cutoff of 450 eV, real-space projectors, Gaussian smearing of 0.05 eV, the Γ point, and the Coulomb kernel cut off across the vacuum. The PAW files are O, Hf_sv_GW, H and C. Each energy is the difference of two self-consistent total energies, with and without the hole (ΔSCF). The hole is spherical and has no spin, and the rest of the core is frozen. The runs have no spin. The electron leaves the slab. Our own classical correction turns the thin slab, with a hole in every cell, into a thick solid with one hole. It treats the hole as a charge in a layered dielectric (after Komsa and Pasquarello, Phys. Rev. Lett. 110, 095505, 2013), whose permittivity is the slab's own answer to a field in r²SCAN. With a hole the bands' fillings are held, with few or no empty bands, so VASP's warnings of too few bands and of their order are expected. The energy is minimised until a step gains under 3 meV, or for at most 16 steps (twice, if those still gain over 30), in PBEsol from the ground state's orbitals, and then in each other functional from the last one's. That aims at the state which grows out of the ground state, though where the hole pulls an empty level down, electrons can drift into it. Charges are Bader's, from critic2, and count the hole's own. They're only a rough guide to a shift, since a hole makes its atom's basin swell, and the border between two atoms of one element moves easily. So a species' gain of Bader electrons overstates what the hole draws from the slab, most of all where its atom is bonded to the surface. A bond here is a distance within about 0.4 Å of the sum of two covalent radii.", "scale": "The calculation gives only differences, so each functional is made to match one measured line of each element, which no shift depends on: Hf 4f7/2 at 14.2 eV from the Fermi level in hafnium (as given by the X-Ray Data Booklet), with HSE06 made to match r²SCAN on HfCl4 gas instead; O 1s at 539.9 eV in H2O gas (as given by Ozaki et al., 2016); C 1s at 290.84 eV in CH4 gas (as given by Wang and Chong, 2025). ", "known_errors": "Our lab check was on OH, water and small molecules on oxides, half of them on TiO₂. r²SCAN missed 14 measured shifts between two lines of one element in one sample by 0.30 eV on average, or 11% of their mean size (HSE06 by 0.31 eV and PBEsol by 0.29 eV), and by 1.1 at most, and had the right sign in 14 of the 14 of 0.2 eV or more. It missed 4 distances between lines of unlike elements by 0.34 eV on average, or 0.16% (HSE06 by 0.26 eV and PBEsol by 0.53 eV), and by 0.5 at most. That met our own marks. It had no case like this one, with such a species on this sort of substrate, so these values' errors may be larger. A transition metal's own line in a compound is less sure: r²SCAN missed 6 measured shifts of Ti, Cr, Fe and Co between gases by 0.45 eV on average, or 18% (HSE06 by 0.30 eV). The scale of Hf is set in a metallic crystal, and carries over to other materials less well. On such scales r²SCAN's binding energies of gases were off from measurements by -0.1 to +0.1 eV for Sn, -1.2 to -0.3 eV for Ti, -1.1 to -0.3 eV for Cr, +0.3 to +0.4 eV for Fe and +0.2 to +0.9 eV for Co (at most 0.3%), and no other element was tested. A distance between such a line and another element's has that error too, and shifts between like compounds should be surer. On the molecules by which we chose the PAW files, r²SCAN's shifts differed on average from those of all-electron PySCF, whose whole core relaxes, by 0.04 eV for Hf (2%; 3 molecules; 0.25 eV in the final-state part alone), 0.03 eV for O (2%; 8 molecules; 0.05 eV in the final-state part alone) and 0.05 eV for C (1%; 10 molecules; 0.03 eV in the final-state part alone). In tests on a few insulators and semiconductors, a line moved by 0.03 eV on average and 0.16 at most with the holes twice as far apart, at the same coverage (21 holes, in PBEsol); by 0.03 eV on average and 0.10 at most with a thicker slab (9 holes, in PBEsol); by 0.01 eV on average and 0.08 at most with a finer k-mesh (15 holes, in PBEsol); by 0.03 eV on average and 0.13 at most with a cutoff of 600 eV and exact projectors (9 holes, in r²SCAN). Between our thin slabs of one compound, the distance of the substrate's own lines from each other varies by up to about 0.4 eV (0.7 in SrTiO₃). No shift of a surface species from a free molecule was checked against measurements, and such a one also has the error of the face's vacuum level. The lines are for this coverage, and include the field of the species in the other cells. In three PBEsol tests outside metals, a quarter of the coverage moved a line by 0.14 to 0.37 eV, or 14 to 27% of the species' change to the vacuum level. A line also depends on its structure: bonds 0.02 Å shorter moved one molecule's Hf 4f by 0.22 eV.", "substrate": {"about": "Its own lines are of a hole on one atom near the clean slab's middle, which is only 5 Å under its outermost atoms, moved by their initial-state shifts to the mean of that element's atoms there.", "binding_energy_eV": {"Hf 4f7/2": {"r²SCAN": 21.33, "HSE06": 21.31, "PBEsol": 20.97}, "O 1s": {"r²SCAN": 535.2, "HSE06": 535.2, "PBEsol": 535.35}}, "standard_deviation_of_those_atoms'_levels_in_r²SCAN_eV": {"Hf": 0.05, "O": 0.21}, "electronic_permittivity_in_the_slab's_middle_in_r²SCAN": 4.5, "change_of_the_vacuum_level_from_the_clean_face's_in_r²SCAN_eV": -0.4}, "lines": [{"line": "Hf 4f7/2", "atom": "Hf1", "which_is": "Hf in C2H6HfO2, bonded to 2 O, and to 3 O of the surface", "atoms_like_it_with_itself": 1, "bond_lengths_ang": {"O": [1.91, 2.12], "surface O": [1.92, 2.05, 2.24]}, "height_over_the_clean_face's_outermost_heavy_atom_ang": 0.4, "binding_energy_eV": {"r²SCAN": 21.09, "HSE06": 21.09, "PBEsol": 20.75}, "shifts": [{"from": "the substrate's own line", "eV": {"r²SCAN": -0.24, "HSE06": -0.22, "PBEsol": -0.22}, "initial-state_part_in_r²SCAN_eV": -0.53, "final-state_part_in_r²SCAN_eV": 0.29}, {"from": "free Hf(OMe)4's Hf bonded to 4 O", "eV": {"r²SCAN": -0.44, "HSE06": -0.46, "PBEsol": -0.45}, "initial-state_part_in_r²SCAN_eV": 0.83, "final-state_part_in_r²SCAN_eV": -1.27}], "in_r²SCAN": {"bader_charge_without_and_with_the_hole_e": [2.54, 2.68], "species'_gain_of_bader_electrons_with_the_hole": 0.54, "correction_for_the_hole's_images_already_included_eV": 2.62}}, {"line": "O 1s", "atom": "O2", "which_is": "O in C2H6HfO2, bonded to C and Hf, and to Hf of the surface", "atoms_like_it_with_itself": 1, "bond_lengths_ang": {"C": [1.43], "Hf": [2.12], "surface Hf": [2.17]}, "height_over_the_clean_face's_outermost_heavy_atom_ang": 0.4, "binding_energy_eV": {"r²SCAN": 536.42, "HSE06": 536.43, "PBEsol": 536.53}, "shifts": [{"from": "the substrate's own line", "eV": {"r²SCAN": 1.22, "HSE06": 1.24, "PBEsol": 1.18}, "initial-state_part_in_r²SCAN_eV": 0.43, "final-state_part_in_r²SCAN_eV": 0.79}, {"from": "free Hf(OMe)4's O bonded to C and Hf", "eV": {"r²SCAN": -0.47, "HSE06": -0.44, "PBEsol": -0.48}, "initial-state_part_in_r²SCAN_eV": 0.82, "final-state_part_in_r²SCAN_eV": -1.29}], "in_r²SCAN": {"bader_charge_without_and_with_the_hole_e": [-1.24, -0.73], "species'_gain_of_bader_electrons_with_the_hole": 0.26, "correction_for_the_hole's_images_already_included_eV": 2.61}}, {"line": "C 1s", "atom": "C3", "which_is": "C in C2H6HfO2, bonded to 3 H and O", "atoms_like_it_with_itself": 1, "bond_lengths_ang": {"H": [1.09, 1.09, 1.1], "O": [1.43]}, "height_over_the_clean_face's_outermost_heavy_atom_ang": 1.2, "binding_energy_eV": {"r²SCAN": 290.89, "HSE06": 290.92, "PBEsol": 290.8}, "shifts": [{"from": "free Hf(OMe)4's C bonded to 3 H and O", "eV": {"r²SCAN": -1.09, "HSE06": -1.09, "PBEsol": -1.14}, "initial-state_part_in_r²SCAN_eV": 0.18, "final-state_part_in_r²SCAN_eV": -1.27}], "in_r²SCAN": {"bader_charge_without_and_with_the_hole_e": [0.48, -0.6], "species'_gain_of_bader_electrons_with_the_hole": 0.18, "correction_for_the_hole's_images_already_included_eV": 2.71}}, {"line": "C 1s", "atom": "C4", "which_is": "C in C2H6HfO2, bonded to 3 H and O", "atoms_like_it_with_itself": 1, "bond_lengths_ang": {"H": [1.09, 1.09, 1.09], "O": [1.4]}, "height_over_the_clean_face's_outermost_heavy_atom_ang": 3.6, "binding_energy_eV": {"r²SCAN": 291.82, "HSE06": 291.85, "PBEsol": 291.74}, "shifts": [{"from": "free Hf(OMe)4's C bonded to 3 H and O", "eV": {"r²SCAN": -0.16, "HSE06": -0.16, "PBEsol": -0.19}, "initial-state_part_in_r²SCAN_eV": 0.59, "final-state_part_in_r²SCAN_eV": -0.75}], "in_r²SCAN": {"bader_charge_without_and_with_the_hole_e": [0.57, -0.52], "species'_gain_of_bader_electrons_with_the_hole": 0.18, "correction_for_the_hole's_images_already_included_eV": 3.13}}, {"line": "O 1s", "atom": "O5", "which_is": "O in C2H6HfO2, bonded to C and Hf", "atoms_like_it_with_itself": 1, "bond_lengths_ang": {"C": [1.4], "Hf": [1.91]}, "height_over_the_clean_face's_outermost_heavy_atom_ang": 2.3, "binding_energy_eV": {"r²SCAN": 536.67, "HSE06": 536.65, "PBEsol": 536.76}, "shifts": [{"from": "the substrate's own line", "eV": {"r²SCAN": 1.47, "HSE06": 1.45, "PBEsol": 1.41}, "initial-state_part_in_r²SCAN_eV": 0.38, "final-state_part_in_r²SCAN_eV": 1.09}, {"from": "free Hf(OMe)4's O bonded to C and Hf", "eV": {"r²SCAN": -0.22, "HSE06": -0.23, "PBEsol": -0.24}, "initial-state_part_in_r²SCAN_eV": 0.77, "final-state_part_in_r²SCAN_eV": -0.99}], "in_r²SCAN": {"bader_charge_without_and_with_the_hole_e": [-1.24, -0.7], "species'_gain_of_bader_electrons_with_the_hole": 0.25, "correction_for_the_hole's_images_already_included_eV": 2.91}}, {"line": "Hf 4f7/2", "atom": "Hf6", "which_is": "surface Hf bonded to 6 O, and to O of the species", "atoms_like_it_with_itself": 1, "bond_lengths_ang": {"O": [2.07, 2.08, 2.11, 2.11, 2.27, 2.35], "species O": [2.17]}, "height_over_the_clean_face's_outermost_heavy_atom_ang": -1.8, "binding_energy_eV": {"r²SCAN": 21.4, "HSE06": 21.41, "PBEsol": 21.02}, "shifts": [{"from": "the substrate's own line", "eV": {"r²SCAN": 0.07, "HSE06": 0.1, "PBEsol": 0.05}, "initial-state_part_in_r²SCAN_eV": 0.02, "final-state_part_in_r²SCAN_eV": 0.05}], "in_r²SCAN": {"bader_charge_without_and_with_the_hole_e": [2.66, 2.79], "correction_for_the_hole's_images_already_included_eV": 2.36}}, {"line": "O 1s", "atom": "O7", "which_is": "surface O bonded to 3 Hf, and to Hf of the species", "atoms_like_it_with_itself": 1, "bond_lengths_ang": {"Hf": [2.09, 2.35, 2.41], "species Hf": [2.24]}, "height_over_the_clean_face's_outermost_heavy_atom_ang": -1.0, "binding_energy_eV": {"r²SCAN": 535.41, "HSE06": 535.44, "PBEsol": 535.53}, "shifts": [{"from": "the substrate's own line", "eV": {"r²SCAN": 0.21, "HSE06": 0.24, "PBEsol": 0.18}, "initial-state_part_in_r²SCAN_eV": 0.2, "final-state_part_in_r²SCAN_eV": 0.01}], "in_r²SCAN": {"bader_charge_without_and_with_the_hole_e": [-1.36, -0.82], "correction_for_the_hole's_images_already_included_eV": 2.41}}, {"line": "O 1s", "atom": "O8", "which_is": "surface O bonded to 2 Hf, and to Hf of the species", "atoms_like_it_with_itself": 1, "bond_lengths_ang": {"Hf": [2.11, 2.13], "species Hf": [2.05]}, "height_over_the_clean_face's_outermost_heavy_atom_ang": -0.7, "binding_energy_eV": {"r²SCAN": 535.23, "HSE06": 535.24, "PBEsol": 535.36}, "shifts": [{"from": "the substrate's own line", "eV": {"r²SCAN": 0.02, "HSE06": 0.04, "PBEsol": 0.01}, "initial-state_part_in_r²SCAN_eV": -0.12, "final-state_part_in_r²SCAN_eV": 0.14}], "in_r²SCAN": {"bader_charge_without_and_with_the_hole_e": [-1.31, -0.79], "correction_for_the_hole's_images_already_included_eV": 2.44}}, {"line": "O 1s", "atom": "O9", "which_is": "surface O bonded to Hf, and to Hf of the species", "atoms_like_it_with_itself": 1, "bond_lengths_ang": {"Hf": [2.01], "species Hf": [1.92]}, "height_over_the_clean_face's_outermost_heavy_atom_ang": 0.0, "binding_energy_eV": {"r²SCAN": 534.54, "HSE06": 534.51, "PBEsol": 534.69}, "shifts": [{"from": "the substrate's own line", "eV": {"r²SCAN": -0.67, "HSE06": -0.69, "PBEsol": -0.66}, "initial-state_part_in_r²SCAN_eV": -0.78, "final-state_part_in_r²SCAN_eV": 0.11}], "in_r²SCAN": {"bader_charge_without_and_with_the_hole_e": [-1.22, -0.73], "correction_for_the_hole's_images_already_included_eV": 2.52}}], "agreement_of_the_functionals": {"shifts_whose_sign_they_agree_on": 10, "shifts_whose_sign_they_disagree_on": 0, "other_shifts_within_0.1_eV_of_zero_in_one_or_more": 2, "their_mean_span": "0.04 eV, or 7% of the shifts' mean size"}, "clean_face's_top_atoms'_binding_energies_in_r²SCAN_eV": ["O bonded to H and Hf, 0.0 Å deep: 535.96", "Hf bonded to 7 O, 1.9 Å deep: 21.28", "Hf bonded to 7 O, 2.2 Å deep: 21.59", "O bonded to H and 2 Hf, 0.6 Å deep: 536.22", "O bonded to 3 Hf, 1.3 Å deep: 534.75", "O bonded to 3 Hf, 1.2 Å deep: 535.15", "Hf bonded to 6 O, 1.9 Å deep: 21.52", "O bonded to 4 Hf, 2.8 Å deep: 535.51", "O bonded to 3 Hf, 2.0 Å deep: 534.75", "O bonded to 3 Hf, 1.7 Å deep: 535.11", "O bonded to 3 Hf, 3.2 Å deep: 535.19"], "structure": {"about": "In Å, with z along the outward normal. The atoms with lines are numbered, and the rest of the species and the slab's nearest atoms follow.", "cell_ang": [[11.87, 0.0, 0.0], [-4.945, 11.033, 0.0], [0.0, 0.0, 25.0]], "atoms": ["Hf1 0.00 0.00 0.00", "O2 2.11 0.19 -0.07", "C3 2.76 1.14 0.78", "C4 -0.89 -0.40 3.13", "O5 -0.38 -0.38 1.83", "Hf6 2.40 0.13 -2.22", "O7 0.90 -1.48 -1.41", "O8 -1.66 -0.50 -1.10", "O9 -0.22 1.86 -0.43", "H -1.17 0.60 3.46", "H -0.14 -0.79 3.82", "H -1.77 -1.05 3.18", "H 2.76 0.76 1.80", "H 3.78 1.30 0.44", "H 2.23 2.10 0.75", "Hf -0.12 2.49 -2.33", "O 4.41 0.65 -2.17", "O 2.42 -0.15 -4.29", "Hf -0.71 -1.49 -2.73", "O 3.40 -1.73 -2.32", "Hf -3.34 0.31 -2.09", "O 2.00 2.18 -1.94", "O 0.31 0.50 -3.01", "Hf 2.22 -3.38 -2.10", "O 0.44 -3.27 -3.24", "O 4.57 3.27 -1.08", "O -2.43 -0.60 -3.60", "O -2.12 1.93 -2.41", "O -1.89 -3.07 -2.20", "O -4.34 -1.58 -1.75", "O -1.21 4.32 -2.12", "H 5.08 4.02 -0.67", "Hf 5.46 -1.21 -2.35", "Hf 0.67 0.66 -5.13", "O 5.20 -1.80 -0.42", "Hf 2.90 4.04 -2.17"]}, "run_times": ["the ground state of a slab in VASP, in PBEsol and then r²SCAN and then HSE06, with its answer to a field (135 atoms): 3,622 s on 16 vCPUs (Intel Xeon).", "a core hole of a slab in VASP, in PBEsol and then r²SCAN and then HSE06, 9 runs (135 atoms): 1,847 to 3,366 s each on 16 vCPUs (AMD EPYC, Intel Xeon)."]}